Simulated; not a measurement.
{"film": "amorphous In–Ga–Zn oxide (In:Ga:Zn = 5:1:6)", "defect": "a proton", "series": "Protons in whole cells of amorphous In–Ga–Zn oxides, from film to film", "method": "Plane-wave PAW DFT in our DFT code, at the one k-point (¼, ¼, ¼) and at the film's own fixed lattice. r²SCAN found the structures, with the middle of a smooth cutoff at 330 eV in the searches and then at 540 eV. HSE06, DD-PBE0 and HISS are single points at those structures, at 510 eV. DD-PBE0 has 1/ε∞ = 0.256 of exact exchange, by the film's calculated ε∞, and HISS is a double range-separated hybrid. An even number of electrons was relaxed without spin, and then tested for a lower magnetic state in r²SCAN, but not in the hybrids. \"HSE06, relaxed\" has each structure converged again in HSE06. The search alone was at the k-point (½, ½, ½). A site is named by the metals about its O in the perfect film. The proton was relaxed from three starts on every O, and from more on the lower ones, with no anneal of the film. The hydride was relaxed in holes throughout the cell, and again about the lowest. A minimum or a hop wasn't kept if its atoms that move over 0.5 Å are 20 or more, and form a chain across the cell, and so join their own images. A glass can relax for good when it's disturbed. So at low or limiting minima the defect was undone and the film relaxed, and any gain of over 0.05 eV was added back there, and at each minimum that is nearer to that film than to the first. That test can miss a gain, so a low site may still owe some of its depth to one. It can also find a gain that a form hadn't taken, which puts that form too high. H⁻ was also searched at a few single sites of the same cell, at (¼, ¼, ¼) and with its hops. The lowest of those forms count too where, after tests for a chain and for a gain, they lie clearly under the others in r²SCAN or in a hybrid's single point. At −1, H was also searched throughout the cell as a hydroxyl beside two electrons that metals trap, mostly by drawing two metals together as the O between them made way. That search was at (¼, ¼, ¼), and passed over any form whose undoing left the glass itself lower. Each such form has its own correction for images. It had no hops, so how fast it arises is unknown. Hops between those minima were then tried in rounds, the likeliest to carry the flow first, by nudged elastic bands or from guessed saddles, and each saddle was converged and relaxed down both sides. It gets the lesser of their gains, and lies no lower than either. A converged elastic band also joins its own ends, at its top, and a low one that failed to was run longer, with twice the images. A band can step over a narrow saddle or a gain, or pass through a minimum or a hop that spans the cell, and so may join its ends too low. The search paired only minima whose O lie within 3.5 Å in the perfect film, and tried at most two hops between two O. But the film can shift two O together, so a last stage also allowed pairs whose O lie further apart, and any hop that was guessed to be low. It tried those that were likely to lower the way across, in up to six rounds. The long-range barrier is the top of the lowest way that was found from a site to its own periodic image, over the cell's lowest site, without the zero-point energy. The diffusivity D is that of one defect in equilibrium on the whole periodic network, as the mean of three axes. The search aims at the lowest way in any direction, so D is often that of one channel, which repeats from cell to cell. Rates are from harmonic transition-state theory with quantum modes and no thermal expansion, times Skodje and Truhlar's tunnelling factor for a parabolic barrier. A prefactor is one saddle's rate divided by exp(−barrier/kT), so it includes the zero-point energy, which the barrier leaves out. Every method's rate has r²SCAN's prefactor, in which any other mode within 15 cm⁻¹ of zero counts as 15. The modes are the whole cell's, at the search's settings. A site's share of the time includes its vibrations' free energy, and a rate from the lowest site counts only for that site's share. Only the sites and saddles that matter most were converged at 540 eV, and have their own hybrids and modes. The rest keep the search's energies, moved as those moved on average, though a hybrid can reorder them by a few tenths of an eV. A linear fit of ours, of the hybrids' energies to interatomic distances, then picked any further minima of charge +1 that a hybrid might put under the lowest, and up to three of those were converged too. One was passed over if it lay in another relaxed film, or if its own or a neighbour's undoing showed a gain in r²SCAN, or by that fit one of over half its depth in a hybrid. No value is the fit's. It also picked saddles to converge, where their assumed heights made a hybrid's way across seem too low or too high. A step's free energy is never taken as lower than that of either end. Where unconverged minima more than halved D in that way, the weightiest were converged too. A missed hop would make D too low, and a missed deeper site too high. A real film also has rarer and deeper sites than one cell, and other defects that trap, so fewer defects should move more slowly there. A formation energy has the Fermi level at the same method's conduction edge, with the atoms at rest, counts O from ½O₂ and H from ½H₂, and has Kumagai and Oba's correction for a charge's images, as the mean over the cell's converged structures at that charge. The level is the Fermi level at which the lowest forms that were found at the two charges tie, wherever they lie in the cell. It's counted from that edge, so one in the gap is negative. D at the edge is for the Fermi level at the conduction edge, if the proton freely becomes the cell's lowest hydride or, where that was searched, its lowest hydroxyl beside two trapped electrons, which are assumed not to move. It counts H's own three modes in each. A hydride can in fact hop, which may raise it by several decades where the (+1/−1) level is in the gap, while a lower form at −1 would lower it. In, Ga and Zn count as bonded to O within 2.65, 2.35 and 2.5 Å, and to H within 2.45, 2.2 and 2.25. A bond to O is broken or made if it passes that by 0.15 Å on both sides. Each quantity is over those cells that have it.", "film's_making": "The film is modelled by 7 cubic, periodic and stoichiometric cells of 162 atoms, with no surface and no hydrogen of their own. A learned potential cooled each from a melt, at 10 K/ps from 1,900 to 700 K, at no pressure. 1 more of this film's cells was dropped for beginning to crystallise. r²SCAN relaxed the cells to zero pressure, though a cube keeps a shear stress of about 1 GPa, and aged them: it put a vacancy (neutral, and +2) or a proton at each O, or a hydride beside each metal atom, relaxed, undid that and relaxed again, and kept any form that was over 0.04 eV lower with no O–O or metal–metal bond. A wider search can still find lower ones. A sputtered or ALD film isn't made so, and its structure may differ.", "known_errors": {"sites": "In six cells of different compositions, r²SCAN's search for the proton went on with more starts at every O and about 70% more hops, which lowered the lowest site in one, by 0.06 eV. An anneal by a learned potential, of 32 ps at up to 900 K, then led to a deeper site in two, by 0.12 and 0.18 eV (9 and 15% of the long-range barrier), or in all six, by up to 0.5, if changes that span the cell count. None of those cells was of lowered density. Some of a site's depth in a hybrid may be a gain of the film's that r²SCAN lacks. The remaining tests were of defects at single sites in such films. Forms in five compositions were relaxed again in cells eight times as large, in r²SCAN at the lower cutoff and with no new search. Some bare vacancies then gave their electrons to the band, and fell by 0.4 to 1.5 eV (30% of r²SCAN's gap or more), so the small cell can hold forms that a film wouldn't. They were all three neutral ones whose filled level lay within 0.3 eV of the conduction edge, three of 13 from there to 0.7, and seven of nine at +1 within 0.6, but none of 13 deeper forms. With electrons kept at the defect, 39 levels moved by 0.05 eV (root mean square; 4% of that gap), and 81 formation energies by 0.06, but 20 others, in which more than five atoms move over 0.5 Å, by 0.18 (15%). At the same structures, 16 r²SCAN levels differed in VASP by 0.04 eV, and 40 formation energies by 0.07 (root mean squares; 3 and 5% of the gap). From each method's conduction edge, 29 levels lay on average 0.57 eV higher in r²SCAN than in the RPA with G₀W₀'s edge, and 0.40 higher in HSE06 (19 and 14% of G₀W₀'s gap). DD-PBE0's and HISS's differed from the RPA's by 2 and 5% of it (root mean squares), though their gaps are 17% wider. Those tests were made before the hydroxyl was searched at −1. With about twice the starts its energy stayed within 0.05 eV at 17 of 24 sites, fell at six, by up to 0.3 eV (about 25% of r²SCAN's gap), and rose at one, by 0.4. A site then also starts from the whole cell's other minima, which lowered about one in eight, by a median of 0.3 eV and up to 1.2. Others may be missed by as much. In cells eight times as large, 20 forms with two electrons trapped beside one H were relaxed again too. Five of the nine whose filled level lay over r²SCAN's conduction edge or within 0.3 eV of it gave them to the band, but none of 11 deeper ones. With their electrons kept, their levels moved by 0.05 eV (root mean square; 3% of r²SCAN's gap). With the hydroxyl, 13 r²SCAN levels differed in VASP by 0.02 eV (2% of the gap), and 11 lay on average 0.57 eV over the RPA's, HSE06's 0.36 over, DD-PBE0's 0.04 under and HISS's 0.06 over (19, 12, 1 and 2% of G₀W₀'s gap). The correction for images puts its whole charge at the H, which by a model of two point charges lowers its level by about 0.02 eV.", "diffusion": "In six cells of different compositions, r²SCAN's search went on with more starts at every O and about 70% more hops, but within its limits on which minima it pairs. That moved the barrier by at most 0.04 eV (3%), and D at 300 °C by at most 0.4 of a decade. An anneal by a learned potential, of 32 ps at up to 900 K, then led to a deeper site in two, by 0.12 and 0.18 eV (9 and 15% of the barrier, and about a decade in D), or in all six, by up to 0.5, if changes that span the cell count. In 14 cells the lowest site and the two weightiest saddles were converged again in a cell eight times as large, in r²SCAN at the lower cutoff and with no new search. The heights of 27 saddles moved by 0.12 eV (root mean square; 9% of the mean barrier), and by up to 0.3, while 1 didn't converge. None of those cells was of lowered density. Some of a site's depth in a hybrid may be a gain of the film's that r²SCAN lacks. The remaining tests were of single hops in such films. At the full cutoff and with opposite finite differences, 12 hops' r²SCAN prefactors moved by 0.08 of a decade (root mean square; 20%), but the harmonic approximation itself wasn't tested. At the same structures, 31 r²SCAN barriers differed in VASP by 0.05 eV (root mean square; 6%). Against the RPA at the same structures, 36 barriers of defects with H were on average 12% lower in r²SCAN, and 7 to 8% in HSE06 and DD-PBE0, while HISS's scattered by 12%. For 24 of bare vacancies, the root mean square difference was 5% in HSE06 and DD-PBE0, 10% in r²SCAN and 14% in HISS."}, "lab_check": {"sites": "We found no measured thermodynamic level or formation energy of this defect in an amorphous film, so those and their trends with composition are unchecked. r²SCAN and HSE06 make H a shallow donor in crystalline ZnO, In₂O₃ and β-Ga₂O₃, as H or muonium is observed to be, while DD-PBE0 and HISS put its (+1/−1) level 0.3 eV under β-Ga₂O₃'s conduction edge. In dense amorphous InGaZnO₄ each method makes the lowest H⁺ stabler than the lowest H⁻ up to the conduction edge, in all eight cells, and in HSE06 no neutral atom was stable at any of 58 sites, as measured carriers and muons imply. A hydroxyl beside two trapped electrons, which was searched after that check, is stabler than the cell's lowest H⁺ at the edge in one of them in DD-PBE0 and HISS, and in none in r²SCAN or HSE06. With no bar set, H⁻'s filled level there (at the 50 or so sites where it stood out from the valence band) was on average 27% shallower in HSE06 than a measured state that grows with H but may be OH's, and 3 to 6% deeper in HISS and DD-PBE0. Five of hydrogen's harmonic wavenumbers in crystalline ZnO and In₂O₃ were 5.3% from measured ones in r²SCAN (root mean square, with the stretches' anharmonicity taken out), which just misses our bar of 5%. HSE06's gap of amorphous InGaZnO₄ is 21% under measured ones, and DD-PBE0's and HISS's are 8 to 9% over.", "diffusion": "For H⁺ in crystalline In₂O₃, HSE06's diffusivity at 450 °C was 6 times the measured one, within our bar of 30 times, but its activation energy was 44% (0.21 eV) too high, which misses our bar of 25%. In amorphous InGaZnO₄, HSE06's diffusivity (a geometric mean of eight cells) was off from four measured ones by a factor of 12 (from the logarithms' root mean square), within the bar of 30, being about 12 times too low at 100 °C and 19 times too high at 400. Its activation energy was 54% (0.44 eV) over the slope through those four, which misses the bar of 25%, and the other methods' were 46 to 68% over. The search was widened after the first comparison, in which HSE06 had a factor of 14 and 61%. The four are from one study, by way of a later paper's figure, of films rich in H whose ratio we took to be 1:1:1, and don't lie on one line: deuterium's slope up to 200 °C is 0.89 eV, and H's from 300 °C is 1.29. In crystalline ZnO, where we set no bar as measured slopes disagree, HSE06's diffusivity at 300 °C was about 85 times two measured ones, which traps may lower. Models of films' anneals and transistors' drift that were built on like calculations have missed their tests against measurements."}, "density_g/cm³": 6.14, "cells": 7, "the level (+1/−1) between a cell's lowest forms, with H⁻ alone at −1, from the conduction edge, in eV": {"cells": 7, "mean": {"r²SCAN": 1.12, "HSE06": 0.99, "DD-PBE0": 0.66, "HISS": 0.66, "HSE06, relaxed": 0.95}, "standard_deviation": {"r²SCAN": 0.11, "HSE06": 0.13, "DD-PBE0": 0.12, "HISS": 0.14, "HSE06, relaxed": 0.13}, "least": {"r²SCAN": 0.99, "HSE06": 0.78, "DD-PBE0": 0.45, "HISS": 0.4, "HSE06, relaxed": 0.74}, "most": {"r²SCAN": 1.26, "HSE06": 1.15, "DD-PBE0": 0.83, "HISS": 0.8, "HSE06, relaxed": 1.13}}, "the level (+1/−1) between a cell's lowest forms, with the lower of H⁻ and a hydroxyl beside two trapped electrons, from the conduction edge, in eV": {"cells": 7, "mean": {"r²SCAN": 0.83, "HSE06": 0.68, "DD-PBE0": 0.36, "HISS": 0.42, "HSE06, relaxed": 0.64}, "standard_deviation": {"r²SCAN": 0.11, "HSE06": 0.12, "DD-PBE0": 0.12, "HISS": 0.14, "HSE06, relaxed": 0.11}, "least": {"r²SCAN": 0.69, "HSE06": 0.56, "DD-PBE0": 0.24, "HISS": 0.23, "HSE06, relaxed": 0.51}, "most": {"r²SCAN": 1.0, "HSE06": 0.88, "DD-PBE0": 0.58, "HISS": 0.67, "HSE06, relaxed": 0.81}, "note": "In 5 of those cells it rests on a trap that is shallow in r²SCAN, and half or more of such forms ionised in a larger cell."}, "a cell's lowest formation energy at charge +1, with the Fermi level at the conduction edge, in eV": {"cells": 7, "mean": {"r²SCAN": -1.35, "HSE06": -1.19, "DD-PBE0": -0.87, "HISS": -0.91, "HSE06, relaxed": -1.15}, "standard_deviation": {"r²SCAN": 0.18, "HSE06": 0.15, "DD-PBE0": 0.15, "HISS": 0.17, "HSE06, relaxed": 0.16}, "least": {"r²SCAN": -1.62, "HSE06": -1.41, "DD-PBE0": -1.08, "HISS": -1.17, "HSE06, relaxed": -1.38}, "most": {"r²SCAN": -1.13, "HSE06": -0.98, "DD-PBE0": -0.66, "HISS": -0.69, "HSE06, relaxed": -0.95}}, "a cell's lowest formation energy at charge −1 as H⁻, with the Fermi level at the conduction edge, in eV": {"cells": 7, "mean": {"r²SCAN": 0.89, "HSE06": 0.79, "DD-PBE0": 0.46, "HISS": 0.42, "HSE06, relaxed": 0.75}, "standard_deviation": {"r²SCAN": 0.18, "HSE06": 0.22, "DD-PBE0": 0.22, "HISS": 0.24, "HSE06, relaxed": 0.23}, "least": {"r²SCAN": 0.62, "HSE06": 0.45, "DD-PBE0": 0.12, "HISS": -0.01, "HSE06, relaxed": 0.41}, "most": {"r²SCAN": 1.1, "HSE06": 1.05, "DD-PBE0": 0.72, "HISS": 0.7, "HSE06, relaxed": 1.04}}, "the long-range barrier at charge +1, in eV": {"cells": 7, "mean": {"r²SCAN": 1.1, "HSE06": 1.11, "DD-PBE0": 1.11, "HISS": 1.23, "HSE06, relaxed": 1.12}, "standard_deviation": {"r²SCAN": 0.13, "HSE06": 0.09, "DD-PBE0": 0.09, "HISS": 0.14, "HSE06, relaxed": 0.1}, "least": {"r²SCAN": 0.94, "HSE06": 1.01, "DD-PBE0": 1.01, "HISS": 1.05, "HSE06, relaxed": 1.02}, "most": {"r²SCAN": 1.32, "HSE06": 1.24, "DD-PBE0": 1.23, "HISS": 1.5, "HSE06, relaxed": 1.25}}, "D's activation energy from 100 to 400 °C, in eV": {"cells": 7, "mean": {"r²SCAN": 1.03, "HSE06": 1.03, "DD-PBE0": 1.03, "HISS": 1.11, "HSE06, relaxed": 1.03}, "standard_deviation": {"r²SCAN": 0.14, "HSE06": 0.14, "DD-PBE0": 0.13, "HISS": 0.14, "HSE06, relaxed": 0.13}, "least": {"r²SCAN": 0.86, "HSE06": 0.85, "DD-PBE0": 0.85, "HISS": 0.89, "HSE06, relaxed": 0.87}, "most": {"r²SCAN": 1.3, "HSE06": 1.25, "DD-PBE0": 1.24, "HISS": 1.36, "HSE06, relaxed": 1.25}}, "the formation energy at charge +1 at the top of the lowest way of hops across a cell, with the Fermi level at the conduction edge, in eV": {"cells": 7, "mean": {"r²SCAN": -0.25, "HSE06": -0.08, "DD-PBE0": 0.24, "HISS": 0.32, "HSE06, relaxed": -0.04}, "standard_deviation": {"r²SCAN": 0.1, "HSE06": 0.09, "DD-PBE0": 0.09, "HISS": 0.12, "HSE06, relaxed": 0.09}, "least": {"r²SCAN": -0.38, "HSE06": -0.18, "DD-PBE0": 0.14, "HISS": 0.15, "HSE06, relaxed": -0.14}, "most": {"r²SCAN": -0.13, "HSE06": 0.07, "DD-PBE0": 0.4, "HISS": 0.52, "HSE06, relaxed": 0.11}}, "log10 of D, in cm²/s, at 100 °C": {"cells": 7, "mean": {"r²SCAN": -15.5, "HSE06": -15.5, "DD-PBE0": -15.5, "HISS": -16.4, "HSE06, relaxed": -15.5}, "standard_deviation": {"r²SCAN": 1.5, "HSE06": 1.4, "DD-PBE0": 1.4, "HISS": 1.5, "HSE06, relaxed": 1.4}}, "log10 of D, in cm²/s, at 200 °C": {"cells": 7, "mean": {"r²SCAN": -12.5, "HSE06": -12.5, "DD-PBE0": -12.6, "HISS": -13.1, "HSE06, relaxed": -12.5}, "standard_deviation": {"r²SCAN": 1.1, "HSE06": 1.0, "DD-PBE0": 1.0, "HISS": 1.2, "HSE06, relaxed": 1.0}}, "log10 of D, in cm²/s, at 300 °C": {"cells": 7, "mean": {"r²SCAN": -10.6, "HSE06": -10.6, "DD-PBE0": -10.6, "HISS": -11.1, "HSE06, relaxed": -10.6}, "standard_deviation": {"r²SCAN": 0.8, "HSE06": 0.8, "DD-PBE0": 0.8, "HISS": 0.9, "HSE06, relaxed": 0.8}}, "log10 of D, in cm²/s, at 400 °C": {"cells": 7, "mean": {"r²SCAN": -9.3, "HSE06": -9.3, "DD-PBE0": -9.3, "HISS": -9.7, "HSE06, relaxed": -9.3}, "standard_deviation": {"r²SCAN": 0.7, "HSE06": 0.6, "DD-PBE0": 0.6, "HISS": 0.7, "HSE06, relaxed": 0.6}}, "log10 of D at the edge, in cm²/s, at 100 °C": {"cells": 7, "mean": {"r²SCAN": -15.5, "HSE06": -15.5, "DD-PBE0": -15.5, "HISS": -16.4, "HSE06, relaxed": -15.5}, "standard_deviation": {"r²SCAN": 1.5, "HSE06": 1.4, "DD-PBE0": 1.4, "HISS": 1.5, "HSE06, relaxed": 1.4}}, "log10 of D at the edge, in cm²/s, at 200 °C": {"cells": 7, "mean": {"r²SCAN": -12.5, "HSE06": -12.5, "DD-PBE0": -12.6, "HISS": -13.1, "HSE06, relaxed": -12.5}, "standard_deviation": {"r²SCAN": 1.1, "HSE06": 1.0, "DD-PBE0": 1.0, "HISS": 1.2, "HSE06, relaxed": 1.0}}, "log10 of D at the edge, in cm²/s, at 300 °C": {"cells": 7, "mean": {"r²SCAN": -10.6, "HSE06": -10.6, "DD-PBE0": -10.6, "HISS": -11.1, "HSE06, relaxed": -10.6}, "standard_deviation": {"r²SCAN": 0.8, "HSE06": 0.8, "DD-PBE0": 0.8, "HISS": 0.9, "HSE06, relaxed": 0.8}}, "log10 of D at the edge, in cm²/s, at 400 °C": {"cells": 7, "mean": {"r²SCAN": -9.3, "HSE06": -9.3, "DD-PBE0": -9.3, "HISS": -9.7, "HSE06, relaxed": -9.3}, "standard_deviation": {"r²SCAN": 0.7, "HSE06": 0.6, "DD-PBE0": 0.6, "HISS": 0.7, "HSE06, relaxed": 0.6}}, "r²SCAN's_energy_at_charge_+1,_over_its_cell's_mean,_by_the_metals_about_the_O_eV": {"In2Zn": "-0.35, with a standard deviation of 0.26 over 44 sites", "InZn2": "-0.30, with a standard deviation of 0.20 over 19 sites", "In3": "-0.24, with a standard deviation of 0.28 over 23 sites", "GaZn2": "-0.15, with a standard deviation of 0.25 over 13 sites", "InGaZn": "-0.03, with a standard deviation of 0.27 over 22 sites", "Zn4": "-0.03, with a standard deviation of 0.32 over 24 sites", "In2Zn2": "-0.02, with a standard deviation of 0.32 over 139 sites", "In2Ga": "-0.02, with a standard deviation of 0.28 over 17 sites", "InZn3": "0.03, with a standard deviation of 0.32 over 97 sites", "In3Zn": "0.05, with a standard deviation of 0.33 over 81 sites", "In4": "0.09, with a standard deviation of 0.38 over 27 sites", "In3Ga": "0.12, with a standard deviation of 0.41 over 13 sites", "In2GaZn": "0.21, with a standard deviation of 0.40 over 37 sites", "GaZn3": "0.25, with a standard deviation of 0.47 over 13 sites", "InGaZn2": "0.26, with a standard deviation of 0.39 over 36 sites"}}